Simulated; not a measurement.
{"formula": "Ta4CuB", "space_group": "P4/mcc", "property": "relaxed structure and formation energy", "method": {"name": "r²SCAN", "program": "dft", "known_error": "On alloys and other crystals with few anions or none in our tests, it missed measured formation enthalpies by 0.05 eV per atom and volumes by 1.5% on average. Its competing phases and elements may have used any of our builds. Put on one zero, their energies agreed within 0.13 meV per atom in nine of ten, but about one magnetic run in fifty ended in another state."}, "notes": ["A learned potential took the relaxation's first steps, and DFT finished it. No distortion of lower symmetry was looked for, except any that an order of spins or orbitals brings, so the crystal may be unstable against one.", "The values with spin–orbit coupling rest on a further run, with no atom moved. All the others leave it out.", "The hull is built from a list of measured and predicted phases of these elements, in the same method. Most of those were relaxed by a learned potential and then loosely by DFT, which in a few left the potential's cell as it was.", "In our tests the cohesive energies of 22 transition metals missed by 0.4 eV per atom on average, and a compound carries its elements' errors in proportion.", "The states at the Fermi level are averaged over about 0.1 eV.", "The formation energy is relative to bcc Ta, fcc Cu and α-rhombohedral B.", "Our list of phases has no other structure of this formula, so none was compared."], "values": {"formation_energy_eV_per_atom": -0.297, "energy_above_hull_meV_per_atom": 16, "cohesive_energy_eV_per_atom": 7.28, "band_gap_eV": 0.0, "states_at_fermi_level_per_eV_per_atom": 0.53, "unenhanced_sommerfeld_coefficient_mJ_per_K2_per_mol_of_atoms": 1.26, "density_g_per_cm3": 15.0, "volume_Å3_per_atom": 14.73, "magnetic_order": "none", "formation_energy_with_spin_orbit_eV_per_atom": -0.301, "band_gap_with_spin_orbit_eV": 0.0, "states_at_fermi_level_with_spin_orbit_per_eV_per_atom": 0.55, "dimensions_of_bonding": 3, "is_polar": false, "nearest_neighbours_Å": {"Ta–B": 2.44, "Cu–Cu": 2.45}, "neighbours": {"Ta": "2 B at 2.44 Å (60° apart), 2 Cu at 2.69 Å and 11 Ta at 2.75 to 3.39 Å", "Cu": "2 Cu at 2.45 Å and 8 Ta at 2.69 Å", "B": "8 Ta at 2.44 Å [BTa₈ square antiprism]"}, "lowest_mixture_of_other_formulas": [{"formula": "Ta3B2", "space_group": "P4/mbm", "share_of_atoms": 0.417, "formation_energy_eV_per_atom": -0.741, "structure_is_from": "the Materials Project"}, {"formula": "Ta", "space_group": "P-42_1m", "share_of_atoms": 0.417, "formation_energy_eV_per_atom": -0.01, "lies_below_the_elements_reference": true, "structure_is_from": "the Materials Project"}, {"formula": "Cu", "share_of_atoms": 0.167}], "energy_above_that_mixture_meV_per_atom": 16}, "structure": {"cell": {"a": 6.005, "c": 4.9}, "sites": [["Ta", "8m", 0.1785, 0.3569, 0], ["Cu", "2a", 0, 0, 0.25], ["B", "2c", 0.5, 0.5, 0.25]], "relaxed_in": "r²SCAN", "before_relaxation": {"source": "a calculated one from the Alexandria database", "space_group": "P4/mcc", "cell": {"a": 6.03, "c": 4.952}, "sites": [["Ta", "8m", 0.1797, 0.3576, 0], ["Cu", "2a", 0, 0, 0.25], ["B", "2c", 0.5, 0.5, 0.25]]}}, "notes_on_the_results": {"notes": ["The relaxed crystal is itself among the listed phases, one from Alexandria.", "No lower state came from starting with parallel spins."]}, "run_times": {"relaxation_and_ground_state": ["The learned potential PET-MAD, first guess at the structure, which DFT may not use (12 atoms): 15 s on 4 vCPUs (AMD EPYC).", "r²SCAN single point, 5 runs (12 atoms): from 10 s (180 k-points, light settings) to 21 s (448 k-points) on 4 vCPUs (AMD EPYC), summing to 80 s.", "r²SCAN relaxation, 2 runs (12 atoms): 14 s (216 k-points, 6 steps) and 15 s (448 k-points, 5 steps) on 16 vCPUs (AMD EPYC).", "r²SCAN single point with band energies (12 atoms, 250 k-points, bands at 138 k-points): 11 s on 16 vCPUs (AMD EPYC).", "r²SCAN single point with density of states (12 atoms, 108 k-points, 864-point k-mesh for the density of states): 21 s on 4 vCPUs (AMD EPYC).", "r²SCAN+SOC single point with density of states (12 atoms, 108 k-points, 864-point k-mesh for the density of states): 22 s on 16 vCPUs (AMD EPYC).", "Together these used 24 vCPU-minutes."]}}